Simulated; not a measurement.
{"material": "amorphous HfSiO₄ on 4H-SiC", "family": "amorphous insulators on GaN and silicon carbide", "design": {"channel": "4H-SiC", "host": "Hf", "guest": "Si", "share": 0.5, "nitrogen": 0}, "what": "one periodic stack of amorphous HfSiO₄ and 4H-SiC(0001), with two interfaces", "formula": "Hf17C120H24O80Si137", "method": "Quenched from the melt with the learned potential PET-MAD, and partly relaxed in r²SCAN with the channel's inner planes held. The barriers use this stack's line-up, HSE06 edges for the channel, and dielectric-dependent PBE0 edges for the vibrating glass. The channel is two mirrored halves, whose backs are capped with hydrogen and face each other across a gap.", "check_against_measurements": {"summary": "Barriers for holes were compared with 18 photoemission values from three groups, mostly of simple oxides on GaN. A change of insulator within one group's values was 0.63 eV off, against 1.03 eV for predicting no change, but among the metal oxides alone it was hardly better than predicting no change. Barriers for electrons failed the same check (1.6 eV off, no better than no change), and oxynitrides, the interface's own dipole and the other properties are unchecked.", "properties": {"barrier for holes": {"bar": "missed, with an error in a change of 0.63 eV, where 0.5 was allowed and predicting no change gives 1.03", "least_change_taken_as_resolved": "0.65 eV"}}, "failed": {"barrier for electrons": "an error in a change of 1.63 eV, against a bar of 0.50 and 1.60 for predicting no change"}}, "known_limit": "Against 12 measured cases on GaN and SiC, ten of this method's conduction edges were within about 0.8 eV, as often high as low. MgO's was about 3 eV too low, and that of an oxide of Al and Ti 1.5 eV too high. So a change in the barrier for electrons between insulators was no better than predicting none.", "caveats": ["By our own rule, a cell is partly crystallised if its cations' strongest Bragg peak is over half a perfect crystal's. Glassy ones have 0.15 to 0.4 of it, and some lie between.", "The hybrid's gaps of these glasses can miss those of real films by about 2 eV either way. Silica's is 9.9 eV against a measured 8.9 (Afanas'ev and Stesmans, 2000), and MgO's barriers on GaN are 2.3 eV for holes and 0.1 for electrons, against a measured 1.2 and 2.8 (Supardan and colleagues, 2019)."], "against_photoemission": "This very pair wasn't compared. In the check's Al₂Hf₂O₇ on 4H-SiC, the insulator's conduction edge over the channel's valence edge is 0.24 eV below one group's measured value, and the barrier for holes is 1.01 eV above one group's measured value. In the check's HfO₂ on 4H-SiC, the insulator's conduction edge over the channel's valence edge is 0.23 eV above one group's measured value, and the barrier for holes is 0.57 eV above one group's measured value. In the check's SiO₂ on 4H-SiC, the insulator's conduction edge over the channel's valence edge is 0.13 eV above one group's measured value, and the barrier for holes is 0.88 eV above one group's measured value. This design may miss by another amount.", "quench_ps": 14.1, "partly_crystallised": false, "strongest_bragg_peak_of_the_cations": 0.197, "barriers_ev": {"electrons": 1.905, "holes": 2.519}, "r2scan_gap_at_one_k_point_ev": 2.302, "largest_force_left_ev_angstrom": 0.061, "structure_from_learned_potential": {"lattice_angstrom": [[9.228, 5.328, 0.0], [-9.228, 5.328, 0.0], [0.0, 0.0, 45.724]], "sites_fractional": [["Si", 0.0076, 0.4977, 0.602], ["Si", 0.1647, 0.8322, 0.5981], ["Si", 0.9974, 0.0004, 0.5998], ["Si", 0.1667, 0.3321, 0.598], ["Si", 0.3368, 0.669, 0.5986], ["Si", 0.3307, 0.1644, 0.5982], ["Si", 0.4986, 0.4988, 0.6003], ["Si", 0.6637, 0.8295, 0.5992], ["Si", 0.4962, 0.9983, 0.5987], ["Si", 0.6645, 0.3326, 0.6021], ["Si", 0.8353, 0.6694, 0.6009], ["Si", 0.8302, 0.1614, 0.5999], ["C", 0.166, 0.6652, 0.5862], ["C", 0.3307, 0.9978, 0.5842], ["C", 0.1652, 0.1653, 0.5854], ["C", 0.3335, 0.4999, 0.5851], ["C", 0.5014, 0.8353, 0.585], ["C", 0.4999, 0.3324, 0.5865], ["C", 0.6674, 0.6642, 0.5859], ["C", 0.8305, 0.9974, 0.5854], ["C", 0.6652, 0.1668, 0.5869], ["C", 0.8369, 0.4996, 0.589], ["C", 0.9995, 0.8337, 0.5857], ["C", 0.9974, 0.3308, 0.5862], ["Si", 0.166, 0.6659, 0.5445], ["Si", 0.3327, 0.9994, 0.5436], ["Si", 0.1663, 0.1663, 0.5442], ["Si", 0.3337, 0.5001, 0.5442], ["Si", 0.5005, 0.8339, 0.544], ["Si", 0.5004, 0.3334, 0.5448], ["Si", 0.667, 0.6662, 0.5446], ["Si", 0.8326, 0.9995, 0.5443], ["Si", 0.6664, 0.167, 0.5449], ["Si", 0.8341, 0.4998, 0.5456], ["Si", 0.9996, 0.8334, 0.5444], ["Si", 0.9991, 0.3332, 0.5445], ["C", 0.1667, 0.5, 0.5306], ["C", 0.3333, 0.8333, 0.5306], ["C", 0.1667, 1.0, 0.5306], ["C", 0.3333, 0.3333, 0.5306], ["C", 0.5, 0.6667, 0.5306], ["C", 0.5, 0.1667, 0.5306], ["C", 0.6667, 0.5, 0.5306], ["C", 0.8333, 0.8333, 0.5306], ["C", 0.6667, 1.0, 0.5306], ["C", 0.8333, 0.3333, 0.5306], ["C", 0.0, 0.6667, 0.5306], ["C", 0.0, 0.1667, 0.5306], ["Si", 0.1667, 0.5, 0.4892], ["Si", 0.3333, 0.8333, 0.4892], ["Si", 0.1667, 1.0, 0.4892], ["Si", 0.3333, 0.3333, 0.4892], ["Si", 0.5, 0.6667, 0.4892], ["Si", 0.5, 0.1667, 0.4892], ["Si", 0.6667, 0.5, 0.4892], ["Si", 0.8333, 0.8333, 0.4892], ["Si", 0.6667, 1.0, 0.4892], ["Si", 0.8333, 0.3333, 0.4892], ["Si", 0.0, 0.6667, 0.4892], ["Si", 0.0, 0.1667, 0.4892], ["C", 0.1667, 0.6667, 0.4754], ["C", 0.3333, 0.0, 0.4754], ["C", 0.1667, 0.1667, 0.4754], ["C", 0.3333, 0.5, 0.4754], ["C", 0.5, 0.8333, 0.4754], ["C", 0.5, 0.3333, 0.4754], ["C", 0.6667, 0.6667, 0.4754], ["C", 0.8333, 0.0, 0.4754], ["C", 0.6667, 0.1667, 0.4754], ["C", 0.8333, 0.5, 0.4754], ["C", 0.0, 0.8333, 0.4754], ["C", 0.0, 0.3333, 0.4754], ["Si", 0.1667, 0.6667, 0.4341], ["Si", 0.3333, 0.0, 0.4341], ["Si", 0.1667, 0.1667, 0.4341], ["Si", 0.3333, 0.5, 0.4341], ["Si", 0.5, 0.8333, 0.4341], ["Si", 0.5, 0.3333, 0.4341], ["Si", 0.6667, 0.6667, 0.4341], ["Si", 0.8333, 0.0, 0.4341], ["Si", 0.6667, 0.1667, 0.4341], ["Si", 0.8333, 0.5, 0.4341], ["Si", 0.0, 0.8333, 0.4341], ["Si", 0.0, 0.3333, 0.4341], ["C", 1.0, 0.5, 0.4205], ["C", 0.1667, 0.8333, 0.4205], ["C", 0.0, 0.0, 0.4205], ["C", 0.1667, 0.3333, 0.4205], ["C", 0.3333, 0.6667, 0.4205], ["C", 0.3333, 0.1667, 0.4205], ["C", 0.5, 0.5, 0.4205], ["C", 0.6667, 0.8333, 0.4205], ["C", 0.5, 1.0, 0.4205], ["C", 0.6667, 0.3333, 0.4205], ["C", 0.8333, 0.6667, 0.4205], ["C", 0.8333, 0.1667, 0.4205], ["Si", 1.0, 0.5, 0.3791], ["Si", 0.1667, 0.8333, 0.3791], ["Si", 0.0, 0.0, 0.3791], ["Si", 0.1667, 0.3333, 0.3791], ["Si", 0.3333, 0.6667, 0.3791], ["Si", 0.3333, 0.1667, 0.3791], ["Si", 0.5, 0.5, 0.3791], ["Si", 0.6667, 0.8333, 0.3791], ["Si", 0.5, 1.0, 0.3791], ["Si", 0.6667, 0.3333, 0.3791], ["Si", 0.8333, 0.6667, 0.3791], ["Si", 0.8333, 0.1667, 0.3791], ["C", 0.1667, 0.6667, 0.3653], ["C", 0.3333, 0.0, 0.3653], ["C", 0.1667, 0.1667, 0.3653], ["C", 0.3333, 0.5, 0.3653], ["C", 0.5, 0.8333, 0.3653], ["C", 0.5, 0.3333, 0.3653], ["C", 0.6667, 0.6667, 0.3653], ["C", 0.8333, 0.0, 0.3653], ["C", 0.6667, 0.1667, 0.3653], ["C", 0.8333, 0.5, 0.3653], ["C", 0.0, 0.8333, 0.3653], ["C", 0.0, 0.3333, 0.3653], ["H", 0.1667, 0.6667, 0.3419], ["H", 0.3333, 0.0, 0.3419], ["H", 0.1667, 0.1667, 0.3419], ["H", 0.3333, 0.5, 0.3419], ["H", 0.5, 0.8333, 0.3419], ["H", 0.5, 0.3333, 0.3419], ["H", 0.6667, 0.6667, 0.3419], ["H", 0.8333, 0.0, 0.3419], ["H", 0.6667, 0.1667, 0.3419], ["H", 0.8333, 0.5, 0.3419], ["H", 0.0, 0.8333, 0.3419], ["H", 0.0, 0.3333, 0.3419], ["Si", 0.0016, 0.5022, 0.9984], ["Si", 0.1688, 0.8352, 0.0], ["Si", 0.9961, 0.0046, 0.999], ["Si", 0.1754, 0.3439, 0.9999], ["Si", 0.3372, 0.6757, 0.0011], ["Si", 0.3362, 0.1702, 0.0024], ["Si", 0.5029, 0.5013, 0.0028], ["Si", 0.661, 0.8378, 0.9999], ["Si", 0.4974, 0.0048, 0.0023], ["Si", 0.6621, 0.3311, 0.0014], ["Si", 0.8364, 0.6721, 0.9962], ["Si", 0.8317, 0.168, 0.001], ["C", 0.1657, 0.666, 0.0138], ["C", 0.3309, 0.0016, 0.0154], ["C", 0.167, 0.1713, 0.0127], ["C", 0.338, 0.5079, 0.0148], ["C", 0.4997, 0.839, 0.015], ["C", 0.5018, 0.3359, 0.0161], ["C", 0.6704, 0.6726, 0.0122], ["C", 0.8294, 0.0008, 0.014], ["C", 0.6673, 0.1692, 0.0152], ["C", 0.8332, 0.5024, 0.0114], ["C", 0.9999, 0.8369, 0.012], ["C", 0.0026, 0.3363, 0.0125], ["Si", 0.1661, 0.666, 0.055], ["Si", 0.3325, 0.9998, 0.0558], ["Si", 0.1663, 0.1672, 0.0547], ["Si", 0.3337, 0.5013, 0.0556], ["Si", 0.5001, 0.8342, 0.0557], ["Si", 0.5005, 0.3335, 0.0563], ["Si", 0.6685, 0.6685, 0.0545], ["Si", 0.8323, 0.9997, 0.0551], ["Si", 0.6668, 0.167, 0.0558], ["Si", 0.8337, 0.5011, 0.0542], ["Si", 0.9995, 0.8337, 0.0541], ["Si", 0.0008, 0.3342, 0.0546], ["C", 0.1667, 0.5, 0.0687], ["C", 0.3333, 0.8333, 0.0687], ["C", 0.1667, 1.0, 0.0687], ["C", 0.3333, 0.3333, 0.0687], ["C", 0.5, 0.6667, 0.0687], ["C", 0.5, 0.1667, 0.0687], ["C", 0.6667, 0.5, 0.0687], ["C", 0.8333, 0.8333, 0.0687], ["C", 0.6667, 1.0, 0.0687], ["C", 0.8333, 0.3333, 0.0687], ["C", 0.0, 0.6667, 0.0687], ["C", 0.0, 0.1667, 0.0687], ["Si", 0.1667, 0.5, 0.1101], ["Si", 0.3333, 0.8333, 0.1101], ["Si", 0.1667, 1.0, 0.1101], ["Si", 0.3333, 0.3333, 0.1101], ["Si", 0.5, 0.6667, 0.1101], ["Si", 0.5, 0.1667, 0.1101], ["Si", 0.6667, 0.5, 0.1101], ["Si", 0.8333, 0.8333, 0.1101], ["Si", 0.6667, 1.0, 0.1101], ["Si", 0.8333, 0.3333, 0.1101], ["Si", 0.0, 0.6667, 0.1101], ["Si", 0.0, 0.1667, 0.1101], ["C", 0.1667, 0.6667, 0.1239], ["C", 0.3333, 0.0, 0.1239], ["C", 0.1667, 0.1667, 0.1239], ["C", 0.3333, 0.5, 0.1239], ["C", 0.5, 0.8333, 0.1239], ["C", 0.5, 0.3333, 0.1239], ["C", 0.6667, 0.6667, 0.1239], ["C", 0.8333, 0.0, 0.1239], ["C", 0.6667, 0.1667, 0.1239], ["C", 0.8333, 0.5, 0.1239], ["C", 0.0, 0.8333, 0.1239], ["C", 0.0, 0.3333, 0.1239], ["Si", 0.1667, 0.6667, 0.1652], ["Si", 0.3333, 0.0, 0.1652], ["Si", 0.1667, 0.1667, 0.1652], ["Si", 0.3333, 0.5, 0.1652], ["Si", 0.5, 0.8333, 0.1652], ["Si", 0.5, 0.3333, 0.1652], ["Si", 0.6667, 0.6667, 0.1652], ["Si", 0.8333, 0.0, 0.1652], ["Si", 0.6667, 0.1667, 0.1652], ["Si", 0.8333, 0.5, 0.1652], ["Si", 0.0, 0.8333, 0.1652], ["Si", 0.0, 0.3333, 0.1652], ["C", 1.0, 0.5, 0.1788], ["C", 0.1667, 0.8333, 0.1788], ["C", 0.0, 0.0, 0.1788], ["C", 0.1667, 0.3333, 0.1788], ["C", 0.3333, 0.6667, 0.1788], ["C", 0.3333, 0.1667, 0.1788], ["C", 0.5, 0.5, 0.1788], ["C", 0.6667, 0.8333, 0.1788], ["C", 0.5, 1.0, 0.1788], ["C", 0.6667, 0.3333, 0.1788], ["C", 0.8333, 0.6667, 0.1788], ["C", 0.8333, 0.1667, 0.1788], ["Si", 1.0, 0.5, 0.2203], ["Si", 0.1667, 0.8333, 0.2203], ["Si", 0.0, 0.0, 0.2203], ["Si", 0.1667, 0.3333, 0.2203], ["Si", 0.3333, 0.6667, 0.2203], ["Si", 0.3333, 0.1667, 0.2203], ["Si", 0.5, 0.5, 0.2203], ["Si", 0.6667, 0.8333, 0.2203], ["Si", 0.5, 1.0, 0.2203], ["Si", 0.6667, 0.3333, 0.2203], ["Si", 0.8333, 0.6667, 0.2203], ["Si", 0.8333, 0.1667, 0.2203], ["C", 0.1667, 0.6667, 0.2341], ["C", 0.3333, 0.0, 0.2341], ["C", 0.1667, 0.1667, 0.2341], ["C", 0.3333, 0.5, 0.2341], ["C", 0.5, 0.8333, 0.2341], ["C", 0.5, 0.3333, 0.2341], ["C", 0.6667, 0.6667, 0.2341], ["C", 0.8333, 0.0, 0.2341], ["C", 0.6667, 0.1667, 0.2341], ["C", 0.8333, 0.5, 0.2341], ["C", 0.0, 0.8333, 0.2341], ["C", 0.0, 0.3333, 0.2341], ["H", 0.1667, 0.6667, 0.2575], ["H", 0.3333, 0.0, 0.2575], ["H", 0.1667, 0.1667, 0.2575], ["H", 0.3333, 0.5, 0.2575], ["H", 0.5, 0.8333, 0.2575], ["H", 0.5, 0.3333, 0.2575], ["H", 0.6667, 0.6667, 0.2575], ["H", 0.8333, 0.0, 0.2575], ["H", 0.6667, 0.1667, 0.2575], ["H", 0.8333, 0.5, 0.2575], ["H", 0.0, 0.8333, 0.2575], ["H", 0.0, 0.3333, 0.2575], ["O", 0.5975, 0.1693, 0.9207], ["Si", 0.4775, 0.1459, 0.9488], ["O", 0.0331, 0.7255, 0.9156], ["O", 0.5438, 0.3003, 0.6928], ["Si", 0.503, 0.7807, 0.9378], ["O", 0.3274, 0.0867, 0.8693], ["O", 0.4973, 0.4842, 0.9674], ["Hf", 0.7926, 0.2362, 0.8241], ["O", 0.6543, 0.8134, 0.6349], ["O", 0.982, 0.9956, 0.6349], ["O", 0.0667, 0.8541, 0.7894], ["O", 0.7973, 0.0097, 0.687], ["Hf", 0.0149, 0.8152, 0.829], ["O", 0.5979, 0.1355, 0.8559], ["Si", 0.6889, 0.7765, 0.8858], ["O", 0.2603, 0.2598, 0.7986], ["O", 0.616, 0.4876, 0.7332], ["Hf", 0.3539, 0.2364, 0.832], ["O", 0.8892, 0.2406, 0.7882], ["O", 0.0406, 0.5006, 0.6394], ["O", 0.0455, 0.0071, 0.8453], ["O", 0.7956, 0.4845, 0.9177], ["Si", 0.7096, 0.6231, 0.7539], ["Si", 0.4886, 0.0312, 0.8296], ["O", 0.1377, 0.7392, 0.8429], ["O", 0.0239, 0.0598, 0.9079], ["O", 0.875, 0.2144, 0.912], ["Hf", 0.0836, 0.7825, 0.7504], ["O", 0.6569, 0.333, 0.6378], ["O", 0.4212, 0.7871, 0.75], ["O", 0.9617, 0.8217, 0.6871], ["Hf", 0.2261, 0.1518, 0.8985], ["O", 0.2666, 0.5844, 0.8512], ["O", 0.556, 0.2295, 0.7507], ["O", 0.3202, 0.9965, 0.6809], ["O", 0.2762, 0.5034, 0.7665], ["Si", 0.2756, 0.7217, 0.8359], ["O", 0.8147, 0.6616, 0.8367], ["O", 0.86, 0.9927, 0.8053], ["O", 0.5555, 0.0099, 0.7184], ["O", 0.1765, 0.8448, 0.6353], ["Hf", 0.1727, 0.6804, 0.9343], ["O", 0.9719, 0.0133, 0.9644], ["O", 0.7229, 0.0138, 0.7561], ["O", 0.7934, 0.418, 0.8217], ["O", 0.4116, 0.8812, 0.8501], ["O", 0.3807, 0.0733, 0.8142], ["Hf", 0.862, 0.0432, 0.9315], ["Hf", 0.3423, 0.8656, 0.7072], ["O", 0.3477, 0.2775, 0.7331], ["Hf", 0.2179, 0.2986, 0.7598], ["O", 0.824, 0.1494, 0.6354], ["Hf", 0.522, 0.0366, 0.759], ["Si", 0.5145, 0.3189, 0.7271], ["O", 0.1581, 0.3296, 0.6334], ["O", 0.4941, 0.5035, 0.6356], ["O", 0.2121, 0.3782, 0.9644], ["O", 0.8769, 0.6947, 0.745], ["Si", 0.6852, 0.3387, 0.6731], ["O", 0.4896, 0.0174, 0.9668], ["Hf", 0.4621, 0.6354, 0.6625], ["Hf", 0.83, 0.8562, 0.663], ["O", 0.2687, 0.3044, 0.8659], ["Si", 0.2918, 0.6604, 0.7699], ["O", 0.7892, 0.7311, 0.9052], ["Hf", 0.6288, 0.8549, 0.7199], ["Hf", 0.3284, 0.509, 0.8835], ["O", 0.3217, 0.1397, 0.6338], ["Si", 0.365, 0.4531, 0.9461], ["Si", 0.8317, 0.1623, 0.6709], ["O", 0.6552, 0.8723, 0.9121], ["O", 0.8528, 0.6898, 0.6368], ["O", 0.3029, 0.9457, 0.7455], ["O", 0.016, 0.1335, 0.7566], ["O", 0.6533, 0.7362, 0.7504], ["O", 0.8243, 0.4931, 0.6818], ["O", 0.0018, 0.4999, 0.9615], ["O", 0.4491, 0.7714, 0.6927], ["O", 0.638, 0.8459, 0.9636], ["Si", 0.871, 0.0887, 0.7752], ["O", 0.1331, 0.6414, 0.7642], ["O", 0.4009, 0.8358, 0.9184], ["Si", 0.9015, 0.0242, 0.8402], ["O", 0.354, 0.6985, 0.965], ["O", 0.7195, 0.2111, 0.681], ["O", 0.6396, 0.2995, 0.9654], ["O", 0.5482, 0.4039, 0.8332], ["O", 0.8383, 0.6741, 0.96], ["Si", 0.1188, 0.4115, 0.6584], ["O", 0.1271, 0.7159, 0.7056], ["O", 0.6071, 0.0572, 0.8046], ["O", 0.3444, 0.07, 0.9223], ["O", 0.3347, 0.3492, 0.9183], ["O", 0.4477, 0.6098, 0.9275], ["O", 0.9078, 0.175, 0.8483], ["O", 0.3495, 0.6798, 0.6335], ["O", 0.6876, 0.5579, 0.7872], ["O", 0.539, 0.6457, 0.8746], ["O", 0.1782, 0.8205, 0.9655], ["Hf", 0.4545, 0.0228, 0.8911], ["O", 0.2585, 0.5003, 0.6783], ["Si", 0.863, 0.6553, 0.9243], ["Si", 0.7092, 0.511, 0.8193], ["Si", 0.3259, 0.0004, 0.6466], ["O", 0.3644, 0.1824, 0.9674], ["O", 0.8246, 0.1695, 0.9651], ["O", 0.332, 0.7346, 0.8029], ["O", 0.4687, 0.9966, 0.6343], ["Hf", 0.8118, 0.3237, 0.9351], ["O", 0.9928, 0.2921, 0.6792], ["Hf", 0.993, 0.6746, 0.6706], ["O", 0.6522, 0.7224, 0.6885], ["O", 0.7766, 0.8976, 0.8612], ["O", 0.1912, 0.535, 0.9099]]}, "structure_after_r2scan": {"lattice_angstrom": [[9.228, 5.328, 0.0], [-9.228, 5.328, 0.0], [0.0, 0.0, 45.724]], "sites_fractional": [["Si", 0.0071, 0.4966, 0.6013], ["Si", 0.1649, 0.8314, 0.5977], ["Si", 0.9971, 0.999, 0.5996], ["Si", 0.1665, 0.3315, 0.5979], ["Si", 0.3365, 0.6678, 0.5981], ["Si", 0.3305, 0.1635, 0.5981], ["Si", 0.4982, 0.4975, 0.5998], ["Si", 0.6639, 0.8286, 0.5989], ["Si", 0.4961, 0.9974, 0.5983], ["Si", 0.6642, 0.3311, 0.6017], ["Si", 0.8352, 0.6678, 0.6004], ["Si", 0.83, 0.1603, 0.5996], ["C", 0.166, 0.6646, 0.586], ["C", 0.3307, 0.9972, 0.584], ["C", 0.1651, 0.1648, 0.5855], ["C", 0.3329, 0.4987, 0.5848], ["C", 0.5014, 0.8345, 0.5848], ["C", 0.4996, 0.3312, 0.5864], ["C", 0.6673, 0.6632, 0.5857], ["C", 0.8305, 0.9968, 0.5853], ["C", 0.6653, 0.1659, 0.5867], ["C", 0.8363, 0.4982, 0.5888], ["C", 0.9996, 0.8328, 0.5855], ["C", 0.9973, 0.3296, 0.586], ["Si", 0.166, 0.6658, 0.5444], ["Si", 0.3326, 0.9993, 0.5436], ["Si", 0.1662, 0.1661, 0.5443], ["Si", 0.3336, 0.4998, 0.5441], ["Si", 0.5007, 0.8339, 0.544], ["Si", 0.5001, 0.3331, 0.5448], ["Si", 0.667, 0.666, 0.5446], ["Si", 0.8326, 0.9993, 0.5444], ["Si", 0.6664, 0.1666, 0.5449], ["Si", 0.8341, 0.4995, 0.5455], ["Si", 0.9997, 0.8334, 0.5444], ["Si", 0.999, 0.3329, 0.5445], ["C", 0.1667, 0.5, 0.5306], ["C", 0.3333, 0.8333, 0.5306], ["C", 0.1667, 1.0, 0.5306], ["C", 0.3333, 0.3333, 0.5306], ["C", 0.5, 0.6667, 0.5306], ["C", 0.5, 0.1667, 0.5306], ["C", 0.6667, 0.5, 0.5306], ["C", 0.8333, 0.8333, 0.5306], ["C", 0.6667, 1.0, 0.5306], ["C", 0.8333, 0.3333, 0.5306], ["C", 0.0, 0.6667, 0.5306], ["C", 0.0, 0.1667, 0.5306], ["Si", 0.1667, 0.5, 0.4892], ["Si", 0.3333, 0.8333, 0.4892], ["Si", 0.1667, 1.0, 0.4892], ["Si", 0.3333, 0.3333, 0.4892], ["Si", 0.5, 0.6667, 0.4892], ["Si", 0.5, 0.1667, 0.4892], ["Si", 0.6667, 0.5, 0.4892], ["Si", 0.8333, 0.8333, 0.4892], ["Si", 0.6667, 1.0, 0.4892], ["Si", 0.8333, 0.3333, 0.4892], ["Si", 0.0, 0.6667, 0.4892], ["Si", 0.0, 0.1667, 0.4892], ["C", 0.1667, 0.6667, 0.4754], ["C", 0.3333, 0.0, 0.4754], ["C", 0.1667, 0.1667, 0.4754], ["C", 0.3333, 0.5, 0.4754], ["C", 0.5, 0.8333, 0.4754], ["C", 0.5, 0.3333, 0.4754], ["C", 0.6667, 0.6667, 0.4754], ["C", 0.8333, 0.0, 0.4754], ["C", 0.6667, 0.1667, 0.4754], ["C", 0.8333, 0.5, 0.4754], ["C", 0.0, 0.8333, 0.4754], ["C", 0.0, 0.3333, 0.4754], ["Si", 0.1667, 0.6667, 0.4341], ["Si", 0.3333, 0.0, 0.4341], ["Si", 0.1667, 0.1667, 0.4341], ["Si", 0.3333, 0.5, 0.4341], ["Si", 0.5, 0.8333, 0.4341], ["Si", 0.5, 0.3333, 0.4341], ["Si", 0.6667, 0.6667, 0.4341], ["Si", 0.8333, 0.0, 0.4341], ["Si", 0.6667, 0.1667, 0.4341], ["Si", 0.8333, 0.5, 0.4341], ["Si", 0.0, 0.8333, 0.4341], ["Si", 0.0, 0.3333, 0.4341], ["C", 1.0, 0.5, 0.4205], ["C", 0.1667, 0.8333, 0.4205], ["C", 0.0, 0.0, 0.4205], ["C", 0.1667, 0.3333, 0.4205], ["C", 0.3333, 0.6667, 0.4205], ["C", 0.3333, 0.1667, 0.4205], ["C", 0.5, 0.5, 0.4205], ["C", 0.6667, 0.8333, 0.4205], ["C", 0.5, 1.0, 0.4205], ["C", 0.6667, 0.3333, 0.4205], ["C", 0.8333, 0.6667, 0.4205], ["C", 0.8333, 0.1667, 0.4205], ["Si", 1.0, 0.5, 0.3791], ["Si", 0.1667, 0.8333, 0.3791], ["Si", 0.0, 0.0, 0.3791], ["Si", 0.1667, 0.3333, 0.3791], ["Si", 0.3333, 0.6667, 0.3791], ["Si", 0.3333, 0.1667, 0.3791], ["Si", 0.5, 0.5, 0.3791], ["Si", 0.6667, 0.8333, 0.3791], ["Si", 0.5, 1.0, 0.3791], ["Si", 0.6667, 0.3333, 0.3791], ["Si", 0.8333, 0.6667, 0.3791], ["Si", 0.8333, 0.1667, 0.3791], ["C", 0.1667, 0.6667, 0.3653], ["C", 0.3333, 0.0, 0.3653], ["C", 0.1667, 0.1667, 0.3653], ["C", 0.3333, 0.5, 0.3653], ["C", 0.5, 0.8333, 0.3653], ["C", 0.5, 0.3333, 0.3653], ["C", 0.6667, 0.6667, 0.3653], ["C", 0.8333, 0.0, 0.3653], ["C", 0.6667, 0.1667, 0.3653], ["C", 0.8333, 0.5, 0.3653], ["C", 0.0, 0.8333, 0.3653], ["C", 0.0, 0.3333, 0.3653], ["H", 0.1667, 0.6667, 0.3419], ["H", 0.3333, 0.0, 0.3419], ["H", 0.1667, 0.1667, 0.3419], ["H", 0.3333, 0.5, 0.3419], ["H", 0.5, 0.8333, 0.3419], ["H", 0.5, 0.3333, 0.3419], ["H", 0.6667, 0.6667, 0.3419], ["H", 0.8333, 0.0, 0.3419], ["H", 0.6667, 0.1667, 0.3419], ["H", 0.8333, 0.5, 0.3419], ["H", 0.0, 0.8333, 0.3419], ["H", 0.0, 0.3333, 0.3419], ["Si", 0.0013, 0.5002, 0.9983], ["Si", 0.1689, 0.8338, 0.9995], ["Si", 0.9962, 0.0024, 0.9985], ["Si", 0.1745, 0.3414, 0.9998], ["Si", 0.3372, 0.6733, 0.001], ["Si", 0.3361, 0.1684, 0.002], ["Si", 0.5019, 0.4989, 0.0024], ["Si", 0.6609, 0.8355, 0.9997], ["Si", 0.4974, 0.0029, 0.002], ["Si", 0.662, 0.3294, 0.0011], ["Si", 0.8358, 0.6695, 0.9961], ["Si", 0.8318, 0.166, 0.0007], ["C", 0.1659, 0.6647, 0.0135], ["C", 0.331, 0.0001, 0.0152], ["C", 0.1669, 0.1694, 0.0124], ["C", 0.3375, 0.5058, 0.0146], ["C", 0.4998, 0.8373, 0.0147], ["C", 0.5016, 0.3345, 0.0158], ["C", 0.6697, 0.6704, 0.0119], ["C", 0.8296, 0.999, 0.0137], ["C", 0.6673, 0.1675, 0.0149], ["C", 0.8329, 0.5007, 0.0112], ["C", 0.9999, 0.8351, 0.0117], ["C", 0.0023, 0.3346, 0.0124], ["Si", 0.1662, 0.6657, 0.0549], ["Si", 0.3324, 0.9995, 0.0556], ["Si", 0.1663, 0.1668, 0.0546], ["Si", 0.3337, 0.501, 0.0555], ["Si", 0.5, 0.8341, 0.0556], ["Si", 0.5005, 0.3333, 0.0561], ["Si", 0.6682, 0.668, 0.0544], ["Si", 0.8321, 0.9993, 0.0549], ["Si", 0.6668, 0.1666, 0.0556], ["Si", 0.8334, 0.5005, 0.0541], ["Si", 0.9996, 0.8334, 0.054], ["Si", 0.0007, 0.3338, 0.0546], ["C", 0.1667, 0.5, 0.0687], ["C", 0.3333, 0.8333, 0.0687], ["C", 0.1667, 1.0, 0.0687], ["C", 0.3333, 0.3333, 0.0687], ["C", 0.5, 0.6667, 0.0687], ["C", 0.5, 0.1667, 0.0687], ["C", 0.6667, 0.5, 0.0687], ["C", 0.8333, 0.8333, 0.0687], ["C", 0.6667, 1.0, 0.0687], ["C", 0.8333, 0.3333, 0.0687], ["C", 0.0, 0.6667, 0.0687], ["C", 0.0, 0.1667, 0.0687], ["Si", 0.1667, 0.5, 0.1101], ["Si", 0.3333, 0.8333, 0.1101], ["Si", 0.1667, 1.0, 0.1101], ["Si", 0.3333, 0.3333, 0.1101], ["Si", 0.5, 0.6667, 0.1101], ["Si", 0.5, 0.1667, 0.1101], ["Si", 0.6667, 0.5, 0.1101], ["Si", 0.8333, 0.8333, 0.1101], ["Si", 0.6667, 1.0, 0.1101], ["Si", 0.8333, 0.3333, 0.1101], ["Si", 0.0, 0.6667, 0.1101], ["Si", 0.0, 0.1667, 0.1101], ["C", 0.1667, 0.6667, 0.1239], ["C", 0.3333, 0.0, 0.1239], ["C", 0.1667, 0.1667, 0.1239], ["C", 0.3333, 0.5, 0.1239], ["C", 0.5, 0.8333, 0.1239], ["C", 0.5, 0.3333, 0.1239], ["C", 0.6667, 0.6667, 0.1239], ["C", 0.8333, 0.0, 0.1239], ["C", 0.6667, 0.1667, 0.1239], ["C", 0.8333, 0.5, 0.1239], ["C", 0.0, 0.8333, 0.1239], ["C", 0.0, 0.3333, 0.1239], ["Si", 0.1667, 0.6667, 0.1652], ["Si", 0.3333, 0.0, 0.1652], ["Si", 0.1667, 0.1667, 0.1652], ["Si", 0.3333, 0.5, 0.1652], ["Si", 0.5, 0.8333, 0.1652], ["Si", 0.5, 0.3333, 0.1652], ["Si", 0.6667, 0.6667, 0.1652], ["Si", 0.8333, 0.0, 0.1652], ["Si", 0.6667, 0.1667, 0.1652], ["Si", 0.8333, 0.5, 0.1652], ["Si", 0.0, 0.8333, 0.1652], ["Si", 0.0, 0.3333, 0.1652], ["C", 1.0, 0.5, 0.1788], ["C", 0.1667, 0.8333, 0.1788], ["C", 0.0, 0.0, 0.1788], ["C", 0.1667, 0.3333, 0.1788], ["C", 0.3333, 0.6667, 0.1788], ["C", 0.3333, 0.1667, 0.1788], ["C", 0.5, 0.5, 0.1788], ["C", 0.6667, 0.8333, 0.1788], ["C", 0.5, 1.0, 0.1788], ["C", 0.6667, 0.3333, 0.1788], ["C", 0.8333, 0.6667, 0.1788], ["C", 0.8333, 0.1667, 0.1788], ["Si", 1.0, 0.5, 0.2203], ["Si", 0.1667, 0.8333, 0.2203], ["Si", 0.0, 0.0, 0.2203], ["Si", 0.1667, 0.3333, 0.2203], ["Si", 0.3333, 0.6667, 0.2203], ["Si", 0.3333, 0.1667, 0.2203], ["Si", 0.5, 0.5, 0.2203], ["Si", 0.6667, 0.8333, 0.2203], ["Si", 0.5, 1.0, 0.2203], ["Si", 0.6667, 0.3333, 0.2203], ["Si", 0.8333, 0.6667, 0.2203], ["Si", 0.8333, 0.1667, 0.2203], ["C", 0.1667, 0.6667, 0.2341], ["C", 0.3333, 0.0, 0.2341], ["C", 0.1667, 0.1667, 0.2341], ["C", 0.3333, 0.5, 0.2341], ["C", 0.5, 0.8333, 0.2341], ["C", 0.5, 0.3333, 0.2341], ["C", 0.6667, 0.6667, 0.2341], ["C", 0.8333, 0.0, 0.2341], ["C", 0.6667, 0.1667, 0.2341], ["C", 0.8333, 0.5, 0.2341], ["C", 0.0, 0.8333, 0.2341], ["C", 0.0, 0.3333, 0.2341], ["H", 0.1667, 0.6667, 0.2575], ["H", 0.3333, 0.0, 0.2575], ["H", 0.1667, 0.1667, 0.2575], ["H", 0.3333, 0.5, 0.2575], ["H", 0.5, 0.8333, 0.2575], ["H", 0.5, 0.3333, 0.2575], ["H", 0.6667, 0.6667, 0.2575], ["H", 0.8333, 0.0, 0.2575], ["H", 0.6667, 0.1667, 0.2575], ["H", 0.8333, 0.5, 0.2575], ["H", 0.0, 0.8333, 0.2575], ["H", 0.0, 0.3333, 0.2575], ["O", 0.5987, 0.1652, 0.9203], ["Si", 0.4796, 0.1439, 0.9488], ["O", 0.0318, 0.7194, 0.9155], ["O", 0.5457, 0.3006, 0.6925], ["Si", 0.5012, 0.7743, 0.9377], ["O", 0.3241, 0.0749, 0.8691], ["O", 0.494, 0.4803, 0.967], ["Hf", 0.7955, 0.2269, 0.8245], ["O", 0.6553, 0.8117, 0.6346], ["O", 0.9804, 0.9913, 0.6347], ["O", 0.0455, 0.8283, 0.7848], ["O", 0.7988, 0.0071, 0.6865], ["Hf", 0.0148, 0.8033, 0.8253], ["O", 0.5964, 0.125, 0.8563], ["Si", 0.6864, 0.7669, 0.8858], ["O", 0.2594, 0.2381, 0.7977], ["O", 0.5813, 0.477, 0.7346], ["Hf", 0.3541, 0.2252, 0.8318], ["O", 0.8877, 0.2285, 0.7885], ["O", 0.0402, 0.4995, 0.6389], ["O", 0.0451, 0.9929, 0.8433], ["O", 0.7961, 0.4779, 0.9173], ["Si", 0.7147, 0.606, 0.7523], ["Si", 0.4904, 0.0213, 0.8295], ["O", 0.1409, 0.726, 0.8361], ["O", 0.0213, 0.0539, 0.9067], ["O", 0.8725, 0.2066, 0.9112], ["Hf", 0.077, 0.7461, 0.7479], ["O", 0.6558, 0.3292, 0.6375], ["O", 0.4322, 0.7619, 0.7469], ["O", 0.9597, 0.814, 0.6873], ["Hf", 0.2249, 0.1447, 0.8982], ["O", 0.2674, 0.573, 0.8497], ["O", 0.5543, 0.2236, 0.7499], ["O", 0.3217, 0.9937, 0.6809], ["O", 0.2871, 0.4847, 0.7654], ["Si", 0.2822, 0.7105, 0.833], ["O", 0.8176, 0.6509, 0.8355], ["O", 0.8549, 0.9785, 0.8051], ["O", 0.5564, 0.0049, 0.7192], ["O", 0.1764, 0.8432, 0.6351], ["Hf", 0.1699, 0.6735, 0.9346], ["O", 0.9734, 0.0092, 0.9638], ["O", 0.7198, 0.0046, 0.7562], ["O", 0.7916, 0.4055, 0.8201], ["O", 0.4114, 0.8686, 0.8488], ["O", 0.3826, 0.0629, 0.8138], ["Hf", 0.8612, 0.0366, 0.9312], ["Hf", 0.3478, 0.8622, 0.7062], ["O", 0.3322, 0.2442, 0.7311], ["Hf", 0.2153, 0.2774, 0.7591], ["O", 0.824, 0.1476, 0.6352], ["Hf", 0.5217, 0.0318, 0.7591], ["Si", 0.5051, 0.3081, 0.7265], ["O", 0.1586, 0.3303, 0.6333], ["O", 0.4933, 0.5015, 0.635], ["O", 0.2088, 0.3746, 0.9641], ["O", 0.869, 0.6261, 0.7422], ["Si", 0.6852, 0.3347, 0.6726], ["O", 0.4903, 0.0141, 0.9664], ["Hf", 0.4624, 0.6336, 0.6617], ["Hf", 0.83, 0.8519, 0.6628], ["O", 0.2698, 0.2958, 0.8654], ["Si", 0.3047, 0.6431, 0.768], ["O", 0.7856, 0.7209, 0.9052], ["Hf", 0.6326, 0.8475, 0.72], ["Hf", 0.3259, 0.501, 0.8831], ["O", 0.3203, 0.137, 0.6336], ["Si", 0.3615, 0.4476, 0.9458], ["Si", 0.8314, 0.1593, 0.6706], ["O", 0.6529, 0.8643, 0.9115], ["O", 0.8538, 0.6869, 0.6364], ["O", 0.3048, 0.9207, 0.7468], ["O", 0.0112, 0.12, 0.7564], ["O", 0.7049, 0.7503, 0.7475], ["O", 0.8256, 0.4884, 0.6806], ["O", 0.0026, 0.4969, 0.9613], ["O", 0.4618, 0.783, 0.6895], ["O", 0.6375, 0.8417, 0.9631], ["Si", 0.8674, 0.0755, 0.7754], ["O", 0.1443, 0.6212, 0.7627], ["O", 0.4018, 0.8313, 0.9181], ["Si", 0.9008, 0.0104, 0.8398], ["O", 0.3538, 0.6936, 0.9646], ["O", 0.7163, 0.205, 0.6806], ["O", 0.6397, 0.2972, 0.9649], ["O", 0.5478, 0.3934, 0.8319], ["O", 0.8374, 0.6686, 0.9599], ["Si", 0.1182, 0.4116, 0.6581], ["O", 0.1318, 0.7101, 0.7041], ["O", 0.6107, 0.0508, 0.8048], ["O", 0.3478, 0.0693, 0.922], ["O", 0.3298, 0.3422, 0.9182], ["O", 0.4443, 0.6036, 0.9269], ["O", 0.9111, 0.1627, 0.8481], ["O", 0.3484, 0.6765, 0.6329], ["O", 0.6896, 0.5488, 0.7862], ["O", 0.5363, 0.6368, 0.8742], ["O", 0.1797, 0.8191, 0.9649], ["Hf", 0.4546, 0.0165, 0.8913], ["O", 0.258, 0.5025, 0.678], ["Si", 0.8616, 0.648, 0.9245], ["Si", 0.7096, 0.5004, 0.8183], ["Si", 0.3255, 0.9987, 0.6466], ["O", 0.3647, 0.1789, 0.967], ["O", 0.8254, 0.1661, 0.9647], ["O", 0.3484, 0.7215, 0.8008], ["O", 0.4673, 0.9951, 0.6339], ["Hf", 0.8126, 0.3174, 0.9348], ["O", 0.9919, 0.291, 0.6788], ["Hf", 0.9926, 0.6707, 0.6696], ["O", 0.6515, 0.7155, 0.688], ["O", 0.7757, 0.885, 0.8608], ["O", 0.1892, 0.532, 0.9088]]}, "definitions": "The barrier for holes is the channel's valence edge less the insulator's, and that for electrons is the insulator's conduction edge less the channel's. By our own rule, the glass's valence edge passes over one filled level for every 20 anions, which in oxides usually puts it 0.2 to 0.7 eV under the highest, and with nitrogen can put it further. Its conduction edge passes over up to as many empty levels that are spread over fewer than ten atoms.", "run_times": ["r²SCAN and HSE06 on the channel's crystal (8 atoms): 8 s on 16 vCPUs (Intel Xeon).", "melt, quench and vibrations of the glass with PET-MAD, 6 runs (108 atoms): 848 to 2,033 s each on 4 vCPUs (AMD EPYC, Intel Xeon).", "r²SCAN relaxation of the glass in the DFT code, 6 runs (108 atoms): 125 to 521 s each on 16 vCPUs (AMD EPYC, Intel Xeon).", "levels of the glass in the DFT code, once with HSE06 and twice with dielectric-dependent PBE0, 6 runs (108 atoms): 339 to 556 s each on 16 vCPUs (AMD EPYC).", "melt and quench of the insulator on the channel with PET-MAD, 10 runs (282 atoms): 661 to 1,639 s each on 16 vCPUs (AMD EPYC, Intel Xeon).", "r²SCAN relaxation of the stack in the DFT code, 10 runs (378 atoms): 172 to 456 s each on 16 vCPUs (AMD EPYC, Intel Xeon)."]}